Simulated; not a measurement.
{"formula": "V2Se3", "space_group": "P1", "property": "a calculation that gave no result", "of": {"calculation": "a fit to the energies of spin orders", "settings": {"transition": "Curie"}}, "method": {"name": "a fit to the energies of spin orders, for the crystal as relaxed in r²SCAN", "program": "The DFT code for the ground state"}, "notes": ["The remaining notes are on the crystal's structure and ground state.", "r²SCAN can choose the wrong magnetic order, or give one to a crystal that really has none."], "caution": "The crystal's structure or ground state is in some doubt; see the notes after the results.", "structure": {"cell": {"a": 6.265, "b": 6.244, "c": 6.585, "alpha": 99.57, "beta": 102.77, "gamma": 118.08}, "sites": [["V", "1a", 0, 0, 0], ["V", "1a", 0.1214, 0.8119, 0.5112], ["V", "1a", 0.2785, 0.6845, -0.0305], ["V", "1a", 0.5907, 0.2933, 0.0326], ["Se", "1a", 0.0554, 0.4278, 0.2136], ["Se", "1a", 0.2114, 0.2447, 0.7599], ["Se", "1a", 0.392, 0.0734, 0.2671], ["Se", "1a", 0.5509, 0.9291, 0.7657], ["Se", "1a", 0.7265, 0.7437, 0.2139], ["Se", "1a", 0.864, 0.5864, 0.7277]], "relaxed_in": "r²SCAN", "starting_structure": "a calculated one from the Alexandria database"}, "ground_state": {"method": "r²SCAN", "program": "dft", "energy_above_hull_meV_per_atom": 78, "magnetic_order": "ferromagnetic"}, "notes_on_the_results": {"notes": ["The calculation in r²SCAN gave no ordering temperature. The couplings were to be fitted to the energies of collinear orders. 14 runs were made, in cells of up to 20 atoms, of which 2 are left out, for moments that changed their sizes or directions. The k-meshes have 45 to 100 points. That leaves too few to fix the couplings, so there are no values. Spins that turn over or change size with their order don't follow a Heisenberg model.", "The remaining notes are on the crystal's structure and ground state.", "The crystal's relaxation moved far from the starting structure.", "Another structure of this formula, one built by analogy in space group P-1, lies 74 meV per atom below the crystal.", "Without a U, the gap in r²SCAN of a compound with moments on an open d shell can be several times too narrow."]}, "run_times": {"this_calculation": ["r²SCAN single point, 14 runs (spin-polarised): from 18 s to 41 s (both of those: 10 atoms, 100 k-points) on 16 vCPUs (AMD EPYC), summing to 6.8 min."]}}